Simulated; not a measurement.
{"molecule": "Sc(NH2)(OEt)2", "what": "How amidodiethoxoscandium ionises, takes up an electron and breaks into ions, in the gas", "formula": "C4H12NO2Sc", "ligands": {"NH2": "amido", "OEt": "ethoxo"}, "about": "Each species is calculated as one molecule in vacuum, in its lowest form found. Molecules are chosen to fill series, and some have never been made.", "series": ["The ions of M(NH2)(OEt)2, in the gas", "The ions of Sc(OEt)2X, in the gas", "The ions of Sc(NH2)X2, in the gas", "The ions of Sc(NH2)₃₋ₙ(OEt)ₙ, in the gas", "Ions by the loss of NH2 from M(NH2)(OEt)2, in the gas", "Ions by the loss of X from Sc(OEt)2X, in the gas", "Ions by the loss of NH2 from Sc(NH2)X2, in the gas", "Ions by the loss of OEt from M(NH2)(OEt)2, in the gas", "Ions by the loss of OEt from Sc(OEt)2X, in the gas", "Ions by the loss of X from Sc(NH2)X2, in the gas"], "method": {"program": "PySCF 2.15.1, with density fitting. Our own code converges most of its orbitals, by direct minimisation, moves the atoms, and does some of its sums in a faster order.", "structures": "Relaxed in ωB97X-D3(BJ) and def2-TZVP (def2-SVP on C and H past 12 atoms), with core potentials beyond Kr, and with diffuse s and p functions for an anion. Differences of its forces gave the harmonic vibrations. Hirshfeld's charges and spins rest on spherical, spin-restricted Hartree–Fock atoms in their ground configurations, with fractional fillings.", "search": "A neutral's shapes, conformers and spins were searched with the learned potential OrbMol-v2, and then with DFT. Each ion was relaxed in its likely spins, first in def2-SVP, from the neutral's structure, from forms that the potential proposed and, with up to 8 atoms, from stretched and bent ones. It's the lowest form that any start reached, even if its bonds changed. Other isomers weren't searched for, and may lie lower.", "energies": "Differences of single points on those structures, with all electrons and scalar relativity (X2C), in x2c-TZVPPall with diffuse s, p and d functions (on H, x2c-TZVPall with a diffuse s). Each electronic state is the lowest found in ωB97X-D3(BJ), and the other methods start from it. Open shells are unrestricted, and so is a singlet where that was found to lower it. The main method is ωB97M-V, whose VV10 term is added after convergence, and B2GP-PLYP is a double hybrid. Each species has the spin that is lowest in ωB97M-V, unless all three other functionals put another lower. PBE0, and r²SCAN more so, tend to spread a hole or an extra electron too widely, which makes such ions too stable. An anion counts only if it holds its electron, in ωB97M-V and at its own structure, since the energy of one that doesn't depends on the basis.", "CCSD(T)": "On BHandHLYP's determinant of the same state, in x2c-QZVPPall with diffuse s to f functions (on H, x2c-TZVPPall with diffuse s and p). The empty orbitals are cut to the natural ones with fillings over about 10⁻⁴, and MP2 adds the rest. The valence is correlated, with the outer core of groups 1 to 12 and the filled d shell of groups 13 and 14. It isn't extrapolated to a complete basis.", "shared_terms": "Every method's value includes the same spin–orbit shift, from two-component X2C with Boettger's screening, in a split-valence basis, with 30% exact and 70% non-collinear Slater exchange, whose spin part is scaled where a transition metal's spin would otherwise change. In tests that scaling itself lowered a state by up to 0.14 eV (2% of an ionisation energy), and which states had it isn't recorded. The shift can also miss much of a degenerate level's lowering, which matters most in small radicals of heavy metals. Adiabatic values and thresholds are for 0 K, with the same unscaled zero-point energies. Vertical ones have none. An affinity is positive where the anion lies below the neutral.", "neutrals_whose_search_was_refined_in_PBE0-D3(BJ)_in_dft": ["Sc(NH2)(OEt)2", "Sc(OEt)2", "NH2", "OEt"]}, "checks_against_measurements": ["On 24 measured vertical ionisation energies of transition metals' compounds (d⁰ and d¹⁰ halides and oxides, metallocenes and two carbonyls), ωB97M-V is off by a mean of 0.22 eV (2.3%), which passes the limit of 5% that was set beforehand, as do its trends. It had no case like this one, so this counts as unchecked.", "On 23 measured adiabatic ionisation energies of transition metals' compounds (small oxides, carbonyls, Cp compounds and three monofluorides), ωB97M-V is off by a mean of 0.22 eV (2.9%), which passes the limit of 5% that was set beforehand, as do its trends. It had no case like this one, so this counts as unchecked.", "On 36 measured adiabatic electron affinities of transition metals' compounds (mostly oxides and carbonyls, with only two halides), ωB97M-V is off by a mean of 0.20 eV (9.8%), which passes the limit of 12% that was set beforehand, as do its trends. It had no case like this one, so this counts as unchecked.", "On 14 measured vertical detachment energies (two thirds of them of metal halides' closed-shell anions), ωB97M-V is off by a mean of 0.13 eV (2.7%), but that is too few to judge. It gave no value for 1 more. Its mean signed error is -2.0%, and its largest is 0.22 eV. Its differences between related molecules are 17% off, and 5 of the 5 that are clearly not zero have the right sign. The other methods' mean errors are PBE0-D3(BJ) 11.1% on 14, r²SCAN-D4 15.0% on 14, B2GP-PLYP-D3(BJ) 5.4% on 14, CCSD(T) 1.2% on 14.", "On 16 measured thresholds of dissociative ionisation (of halomethanes, three hydrides and three carbonyls), ωB97M-V is off by a mean of 0.25 eV (2.1%), which passes the limit of 3% that was set beforehand, as do its trends. It had no case like this one, so this counts as unchecked.", "Vertical affinities and the other thresholds have no check of their own."], "check_of_the_search": "120 of these molecules, of up to 25 atoms, were drawn at random and calculated again from other starts, with twice the search. Of 63 main-group ones, 59 kept their ionisation energies and adiabatic affinity within 0.05 eV (about 0.5% of an ionisation energy), and in 1 a value changed by over 0.2 eV or only one search found the ion. Of 57 with a transition metal, 54 kept their ionisation energies and adiabatic affinity within 0.05 eV (about 0.5% of an ionisation energy), and in none a value changed by over 0.2 eV or only one search found the ion.", "check_in_a_second_code": "Psi4 1.11 repeated ωB97M-V's single points for 56 small molecules drawn at random, from its own first guess and with no search for the electronic state. Of 99 adiabatic ionisation energies and affinities, 88 agree within 0.02 eV (about 0.2% of an ionisation energy, or 1% of an affinity), and 9 differ by over 0.1 eV. In 8 of those Psi4's total energies are the higher, as they would be if it stopped in a higher state. The median difference is 0.3 meV. ", "doubts": ["Some of these results are doubtful; see the notes after them."], "ionisation": {"vertical_ionisation_energy": {"eV": {"ωB97M-V": 8.9, "PBE0-D3(BJ)": 8.63, "r²SCAN-D4": 8.29, "B2GP-PLYP-D3(BJ)": 8.81, "CCSD(T)": 8.9}, "agreement": "They agree on its sign, and span 0.61 eV (7% of ωB97M-V's).", "of_which_eV": {"spin–orbit": 0.0}}, "adiabatic_ionisation_energy": {"eV": {"ωB97M-V": 8.22, "PBE0-D3(BJ)": 8.08, "r²SCAN-D4": 7.98, "B2GP-PLYP-D3(BJ)": 8.15, "CCSD(T)": 8.23}, "agreement": "They agree on its sign, and span 0.25 eV (3% of ωB97M-V's).", "of_which_eV": {"zero-point": -0.01, "spin–orbit": 0.0}}, "the_ion's_relaxation_from_the_neutral's_structure_in_ωB97M-V_eV": -0.67, "the_orbital_that_is_emptied_in_ωB97M-V": {"percent_on": {"N 2p": 88, "Sc 3d": 9}, "rms_radius_Å": 1.2, "without_that_electron_it_is_a": "doublet"}}, "attachment": {"adiabatic_electron_affinity": {"eV": {"ωB97M-V": 0.12, "PBE0-D3(BJ)": 0.28, "r²SCAN-D4": 0.33, "B2GP-PLYP-D3(BJ)": 0.19, "CCSD(T)": 0.26}, "agreement": "They agree on its sign, and span 0.21 eV (175% of ωB97M-V's).", "of_which_eV": {"zero-point": 0.07, "spin–orbit": 0.0}}, "anion's_vertical_detachment_energy": {"eV": {"ωB97M-V": 0.32, "PBE0-D3(BJ)": 0.47, "r²SCAN-D4": 0.48, "B2GP-PLYP-D3(BJ)": 0.39, "CCSD(T)": 0.46}, "agreement": "They agree on its sign, and span 0.16 eV (50% of ωB97M-V's).", "of_which_eV": {"spin–orbit": 0.0}}, "the_extra_electron's_orbital_in_the_relaxed_anion_in_ωB97M-V": {"percent_on": {"Sc 4s": 38, "Sc 3d": 28, "beyond the free atoms' filled and partly filled shells": 31}, "rms_radius_Å": 2.8, "without_that_electron_it_is_a": "singlet"}, "notes": ["At the neutral's structure, Sc(NH2)(OEt)2⁻ isn't bound in these calculations, so no vertical affinity is given."]}, "breaking": {"a_threshold_is": "The least energy that an electron has to bring, for two parts at rest in their lowest forms. An ion can appear later than that, since no barrier or rate of breaking is calculated, and attachment happens only at the molecule's resonances, which aren't calculated either. A negative threshold means that the step gives out energy. To break a bond into neutrals or an ion pair, an electron usually has to excite the molecule first, which can take several eV more than the energy given. Only the breaks that are listed were calculated, and another, such as one within a ligand or the loss of H2 or HX, may need less.", "breaks": [{"parts": [{"species": "Sc(OEt)2", "name": "diethoxoscandium", "spins": {"Sc(OEt)2": "doublet", "Sc(OEt)2⁺": "singlet", "Sc(OEt)2⁻": "singlet"}, "in_ωB97M-V_eV": {"adiabatic ionisation energy": 5.58, "adiabatic electron affinity": 0.67}}, {"species": "NH2", "name": "amino radical", "spins": {"NH2": "doublet", "NH2⁺": "triplet", "NH2⁻": "singlet"}, "in_ωB97M-V_eV": {"adiabatic ionisation energy": 11.11, "adiabatic electron affinity": 0.67}}], "thresholds": [{"bond dissociation energy at 0 K": "Sc(NH2)(OEt)2 → Sc(OEt)2 + NH2", "eV": {"ωB97M-V": 4.26, "PBE0-D3(BJ)": 4.09, "r²SCAN-D4": 4.06, "B2GP-PLYP-D3(BJ)": 4.23, "CCSD(T)": 4.29}, "agreement": "They agree on its sign, and span 0.23 eV (5% of ωB97M-V's).", "of_which_eV": {"zero-point": -0.14, "spin–orbit": 0.0}}, {"dissociative ionisation": "e⁻ + Sc(NH2)(OEt)2 → Sc(OEt)2⁺ + NH2 + 2 e⁻", "eV": {"ωB97M-V": 9.84, "PBE0-D3(BJ)": 9.7, "r²SCAN-D4": 9.57, "B2GP-PLYP-D3(BJ)": 9.83, "CCSD(T)": 9.94}, "agreement": "They agree on its sign, and span 0.37 eV (4% of ωB97M-V's).", "of_which_eV": {"zero-point": -0.11, "spin–orbit": 0.0}, "dissociation_energy_of_Sc(NH2)(OEt)2⁺_into_these_in_ωB97M-V_eV": 1.63}, {"dissociative ionisation": "e⁻ + Sc(NH2)(OEt)2 → Sc(OEt)2 + NH2⁺ + 2 e⁻", "eV": {"ωB97M-V": 15.37, "PBE0-D3(BJ)": 15.19, "r²SCAN-D4": 15.14, "B2GP-PLYP-D3(BJ)": 15.31, "CCSD(T)": 15.42}, "agreement": "They agree on its sign, and span 0.28 eV (2% of ωB97M-V's).", "of_which_eV": {"zero-point": -0.2, "spin–orbit": 0.0}, "dissociation_energy_of_Sc(NH2)(OEt)2⁺_into_these_in_ωB97M-V_eV": 7.15}, {"dissociative attachment": "e⁻ + Sc(NH2)(OEt)2 → Sc(OEt)2⁻ + NH2", "eV": {"ωB97M-V": 3.59, "PBE0-D3(BJ)": 3.53, "r²SCAN-D4": 3.56, "B2GP-PLYP-D3(BJ)": 3.6, "CCSD(T)": 3.46}, "agreement": "They agree on its sign, and span 0.14 eV (4% of ωB97M-V's).", "of_which_eV": {"zero-point": -0.19, "spin–orbit": 0.0}, "dissociation_energy_of_Sc(NH2)(OEt)2⁻_into_these_in_ωB97M-V_eV": 3.71}, {"dissociative attachment": "e⁻ + Sc(NH2)(OEt)2 → Sc(OEt)2 + NH2⁻", "eV": {"ωB97M-V": 3.59, "PBE0-D3(BJ)": 3.55, "r²SCAN-D4": 3.53, "B2GP-PLYP-D3(BJ)": 3.58, "CCSD(T)": 3.57}, "agreement": "They agree on its sign, and span 0.06 eV (2% of ωB97M-V's).", "of_which_eV": {"zero-point": -0.15, "spin–orbit": 0.0}, "dissociation_energy_of_Sc(NH2)(OEt)2⁻_into_these_in_ωB97M-V_eV": 3.71}, {"ion pair": "e⁻ + Sc(NH2)(OEt)2 → Sc(OEt)2⁺ + NH2⁻ + e⁻", "eV": {"ωB97M-V": 9.17, "PBE0-D3(BJ)": 9.16, "r²SCAN-D4": 9.04, "B2GP-PLYP-D3(BJ)": 9.19, "CCSD(T)": 9.22}, "agreement": "They agree on its sign, and span 0.18 eV (2% of ωB97M-V's).", "of_which_eV": {"zero-point": -0.12, "spin–orbit": 0.0}}]}, {"parts": [{"species": "Sc(NH2)(OEt)", "name": "amido(ethoxo)scandium", "spins": {"Sc(NH2)(OEt)": "doublet", "Sc(NH2)(OEt)⁺": "singlet", "Sc(NH2)(OEt)⁻": "singlet"}, "in_ωB97M-V_eV": {"adiabatic ionisation energy": 5.62, "adiabatic electron affinity": 0.66}}, {"species": "OEt", "name": "ethoxyl radical", "spins": {"OEt": "doublet", "OEt⁺": "singlet", "OEt⁻": "singlet"}, "in_ωB97M-V_eV": {"adiabatic ionisation energy, to OEt⁺ (rearranged)": 6.28, "adiabatic electron affinity": 1.55}, "notes": ["OEt⁺ has 1 stretched or broken C–H bond (1.89 Å) and 1 new O–H contact at a bonding distance (0.98 Å).", "In the search's def2-SVP, the lowest form with the neutral's bonds is a triplet 3.9 eV higher, which may not be a minimum."]}], "thresholds": [{"bond dissociation energy at 0 K": "Sc(NH2)(OEt)2 → Sc(NH2)(OEt) + OEt", "eV": {"ωB97M-V": 4.97, "PBE0-D3(BJ)": 4.78, "r²SCAN-D4": 4.8, "B2GP-PLYP-D3(BJ)": 5.08, "CCSD(T)": 5.18}, "agreement": "They agree on its sign, and span 0.40 eV (8% of ωB97M-V's).", "of_which_eV": {"zero-point": -0.17, "spin–orbit": 0.0}}, {"dissociative ionisation": "e⁻ + Sc(NH2)(OEt)2 → Sc(NH2)(OEt)⁺ + OEt + 2 e⁻", "eV": {"ωB97M-V": 10.58, "PBE0-D3(BJ)": 10.42, "r²SCAN-D4": 10.34, "B2GP-PLYP-D3(BJ)": 10.75, "CCSD(T)": 10.9}, "agreement": "They agree on its sign, and span 0.56 eV (5% of ωB97M-V's).", "of_which_eV": {"zero-point": -0.13, "spin–orbit": 0.0}, "dissociation_energy_of_Sc(NH2)(OEt)2⁺_into_these_in_ωB97M-V_eV": 2.37}, {"dissociative ionisation": "e⁻ + Sc(NH2)(OEt)2 → Sc(NH2)(OEt) + OEt⁺ (rearranged) + 2 e⁻", "eV": {"ωB97M-V": 11.24, "PBE0-D3(BJ)": 11.18, "r²SCAN-D4": 11.24, "B2GP-PLYP-D3(BJ)": 11.36, "CCSD(T)": 11.5}, "agreement": "They agree on its sign, and span 0.32 eV (3% of ωB97M-V's).", "of_which_eV": {"zero-point": -0.05, "spin–orbit": 0.0}, "dissociation_energy_of_Sc(NH2)(OEt)2⁺_into_these_in_ωB97M-V_eV": 3.03}, {"dissociative attachment": "e⁻ + Sc(NH2)(OEt)2 → Sc(NH2)(OEt)⁻ + OEt", "eV": {"ωB97M-V": 4.31, "PBE0-D3(BJ)": 4.21, "r²SCAN-D4": 4.32, "B2GP-PLYP-D3(BJ)": 4.43, "CCSD(T)": 4.34}, "agreement": "They agree on its sign, and span 0.22 eV (5% of ωB97M-V's).", "of_which_eV": {"zero-point": -0.22, "spin–orbit": 0.0}, "dissociation_energy_of_Sc(NH2)(OEt)2⁻_into_these_in_ωB97M-V_eV": 4.43}, {"dissociative attachment": "e⁻ + Sc(NH2)(OEt)2 → Sc(NH2)(OEt) + OEt⁻", "eV": {"ωB97M-V": 3.42, "PBE0-D3(BJ)": 3.32, "r²SCAN-D4": 3.31, "B2GP-PLYP-D3(BJ)": 3.47, "CCSD(T)": 3.53}, "agreement": "They agree on its sign, and span 0.22 eV (6% of ωB97M-V's).", "of_which_eV": {"zero-point": -0.16, "spin–orbit": 0.0}, "dissociation_energy_of_Sc(NH2)(OEt)2⁻_into_these_in_ωB97M-V_eV": 3.54}, {"ion pair": "e⁻ + Sc(NH2)(OEt)2 → Sc(NH2)(OEt)⁺ + OEt⁻ + e⁻", "eV": {"ωB97M-V": 9.04, "PBE0-D3(BJ)": 8.96, "r²SCAN-D4": 8.84, "B2GP-PLYP-D3(BJ)": 9.14, "CCSD(T)": 9.25}, "agreement": "They agree on its sign, and span 0.41 eV (5% of ωB97M-V's).", "of_which_eV": {"zero-point": -0.12, "spin–orbit": 0.0}}]}], "notes": ["In ωB97M-V the lowest dissociative ionisation here is e⁻ + Sc(NH2)(OEt)2 → Sc(OEt)2⁺ + NH2 + 2 e⁻, at 9.84 eV. It's the lowest in the other methods too.", "In ωB97M-V the lowest dissociative attachment here is e⁻ + Sc(NH2)(OEt)2 → Sc(NH2)(OEt) + OEt⁻, at 3.42 eV. Another is lower in CCSD(T)."]}, "structures": [{"species": "Sc(NH2)(OEt)2", "spin": "singlet", "in_ωB97X-D3(BJ)": {"parts": [{"part": "Sc", "count": 1, "Hirshfeld_charge_e": 0.78}, {"part": "NH2", "count": 1, "distances_Å": {"Sc–N": 2.001}, "Hirshfeld_charge_e": -0.25}, {"part": "OEt", "count": 2, "distances_Å": {"Sc–O": 1.876}, "Hirshfeld_charge_e": -0.27}], "angles_degrees": {"N–Sc–O": [118], "O–Sc–O": [124]}, "zero_point_energy_eV": 4.495, "atoms_Å": "Sc 0.000 0.000 0.000; N -1.711 -0.422 -0.948; H -1.938 -0.189 -1.907; H -2.510 -0.907 -0.558; C 3.386 1.946 -0.186; C 2.478 1.606 -1.362; O 1.333 0.918 -0.950; H 2.854 2.580 0.542; H 3.708 1.028 0.332; H 4.285 2.488 -0.523; H 2.181 2.535 -1.886; H 3.032 0.992 -2.097; C 2.049 -0.277 3.298; C 0.614 -0.750 3.100; O 0.168 -0.522 1.795; H 2.389 -0.458 4.331; H 2.132 0.802 3.089; H 2.728 -0.810 2.612; H -0.053 -0.229 3.813; H 0.540 -1.830 3.331"}}, {"species": "Sc(NH2)(OEt)2⁺", "spin": "doublet", "⟨S²⟩_in_ωB97M-V": 0.75, "starts_relaxed": {"by the learned potential": 38, "by DFT": 3}, "in_ωB97X-D3(BJ)": {"parts": [{"part": "Sc", "count": 1, "Hirshfeld_charge_e": 0.94, "Hirshfeld_spin": 0.04}, {"part": "NH2", "count": 1, "distances_Å": {"Sc–N": 2.309}, "Hirshfeld_charge_e": 0.33, "Hirshfeld_spin": 0.95}, {"part": "OEt", "count": 2, "distances_Å": {"Sc–O": 1.813}, "Hirshfeld_charge_e": -0.13, "Hirshfeld_spin": 0.0}], "angles_degrees": {"N–Sc–O": [110], "O–Sc–O": [123]}, "zero_point_energy_eV": 4.486, "atoms_Å": "Sc 0.000 0.000 0.000; N -2.036 -0.202 -1.070; H -2.267 0.152 -2.004; H -2.899 -0.581 -0.666; C 2.445 2.929 0.251; C 1.841 2.408 -1.040; O 0.986 1.294 -0.798; H 1.659 3.258 0.949; H 3.051 2.152 0.744; H 3.100 3.789 0.044; H 1.245 3.189 -1.541; H 2.626 2.085 -1.743; C 0.531 1.412 3.524; C -0.181 0.112 3.200; O -0.231 -0.114 1.794; H 0.559 1.567 4.614; H 0.009 2.270 3.072; H 1.568 1.396 3.155; H -1.217 0.122 3.577; H 0.333 -0.747 3.661"}}, {"species": "Sc(NH2)(OEt)2⁻", "spin": "doublet", "⟨S²⟩_in_ωB97M-V": 0.75, "starts_relaxed": {"by the learned potential": 38, "by DFT": 3}, "in_ωB97X-D3(BJ)": {"parts": [{"part": "Sc", "count": 1, "Hirshfeld_charge_e": 0.14, "Hirshfeld_spin": 0.9}, {"part": "NH2", "count": 1, "distances_Å": {"Sc–N": 2.048}, "Hirshfeld_charge_e": -0.35, "Hirshfeld_spin": 0.03}, {"part": "OEt", "count": 2, "distances_Å": {"Sc–O": 1.92}, "Hirshfeld_charge_e": -0.39, "Hirshfeld_spin": 0.03}], "angles_degrees": {"N–Sc–O": [112], "O–Sc–O": [117]}, "zero_point_energy_eV": 4.421, "atoms_Å": "Sc 0.000 0.000 0.000; N -1.914 0.393 -0.616; H -2.181 0.824 -1.493; H -2.764 0.133 -0.131; C 3.134 2.401 0.117; C 2.314 2.030 -1.121; O 1.266 1.186 -0.822; H 2.494 2.905 0.860; H 3.544 1.493 0.588; H 3.971 3.074 -0.141; H 1.940 2.967 -1.594; H 2.991 1.561 -1.868; C 1.856 0.440 3.441; C 0.496 -0.227 3.228; O 0.109 -0.218 1.905; H 2.153 0.421 4.505; H 1.824 1.489 3.103; H 2.629 -0.079 2.851; H -0.259 0.294 3.860; H 0.547 -1.269 3.612"}}], "notes_on_the_results": {"doubts": ["OEt keeps 1 imaginary mode, of up to 64i cm⁻¹, which pushing the atoms that way didn't remove."]}, "run_times": ["ωB97X-D3(BJ) relaxations of a neutral species, with its vibrations, and its single points in four functionals and with spin–orbit coupling, and its ions at that structure, its Hartree–Fock orbitals and its dipole in small fields, in PySCF, 2 runs (17 to 20 atoms): 892 to 1,418 s each on 8 vCPUs (AMD EPYC, Intel Xeon).", "CCSD(T) in a quadruple-zeta basis, in PySCF, 11 runs (17 to 20 atoms): 542 to 15,976 s each on 32 vCPUs (AMD EPYC, Intel Xeon).", "search over the ions' shapes, conformers and spins, with the learned potential OrbMol-v2, 5 runs (3 to 20 atoms): 16 to 90 s each on 4 vCPUs (AMD EPYC, Intel Xeon).", "ωB97X-D3(BJ) relaxations of a cation, with its vibrations, and its single points in four functionals and with spin–orbit coupling, in PySCF, 2 runs (17 to 20 atoms): 651 to 931 s each on 8 vCPUs (AMD EPYC).", "ωB97X-D3(BJ) relaxations of an anion, with its vibrations, and its single points in four functionals and with spin–orbit coupling, in PySCF, 2 runs (17 to 20 atoms): 1,575 to 1,981 s each on 8 vCPUs (AMD EPYC).", "ωB97X-D3(BJ) relaxations of a neutral species, with its vibrations, and its single points in four functionals and with spin–orbit coupling, and its ions at that structure, its Hartree–Fock orbitals and its dipole in small fields, in PySCF, 3 runs (3 to 12 atoms): 36 to 1,388 s each on 4 vCPUs (AMD EPYC).", "CCSD(T) in a quadruple-zeta basis, in PySCF, 6 runs (3 to 8 atoms): 9 to 244 s each on 4 vCPUs (AMD EPYC).", "ωB97X-D3(BJ) relaxations of a cation, with its vibrations, and its single points in four functionals and with spin–orbit coupling, in PySCF, 3 runs (3 to 12 atoms): 22 to 751 s each on 4 vCPUs (AMD EPYC).", "ωB97X-D3(BJ) relaxations of an anion, with its vibrations, and its single points in four functionals and with spin–orbit coupling, in PySCF, 3 runs (3 to 12 atoms): 26 to 1,576 s each on 4 vCPUs (AMD EPYC).", "search over shapes, conformers and spins, with the learned potential OrbMol-v2 (12 atoms): 32 s on 4 vCPUs (AMD EPYC).", "CCSD(T) in a quadruple-zeta basis, in PySCF, 6 runs (12 atoms): 140 to 1,162 s each on 16 vCPUs (AMD EPYC, Intel Xeon)."]}